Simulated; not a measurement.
{"formula": "CoNi3Cu", "space_group": "R3m", "property": "Bader charges", "method": {"name": "r²SCAN, with Bader's analysis of the density", "program": "our DFT code", "known_error": "In our tests on over 100 crystals, our DFT code's and VASP's mean charges of an element differed by 0.01 e in the median, and by about 0.3 e at most, in perchlorates, where our DFT code's match a calculation with all the electrons."}, "notes": ["A Bader charge is not an oxidation state: in a salt it's usually smaller, and in an alloy it also counts how the atoms share the space.", "Our own script averages the atoms' charges, and gives any maximum of the density on a bond between two like atoms of a non-metal or metalloid to those atoms.", "Electrons between the atoms, as in an electride, count as an atom's unless the density has a maximum there.", "The remaining notes are on the crystal's structure and ground state.", "r²SCAN puts the magnetic metals Cr, Fe and Co too low in energy beside many of their compounds, so one that has been made can seem unstable, most of all where that element is among its competing phases.", "r²SCAN can give a metal moments that are too large, or that the real one lacks, and can choose the wrong order."], "caution": "The crystal's structure or ground state is in some doubt; see the notes after the results.", "values": {"mean_charges_e": {"Co": 0.13, "Ni": -0.05, "Cu": 0.02}, "mean_basin_volumes_Å3": {"Co": 10.4, "Ni": 10.8, "Cu": 10.8}}, "structure": {"cell": {"a": 2.465, "c": 30.481}, "sites": [["Co", "3a", 0, 0, 0], ["Ni", "3a", 0, 0, 0.2014], ["Ni", "3a", 0, 0, 0.3992], ["Ni", "3a", 0, 0, 0.6008], ["Cu", "3a", 0, 0, 0.8007]], "relaxed_in": "r²SCAN", "starting_structure": "a calculated one from the Alexandria database"}, "ground_state": {"method": "r²SCAN", "program": "our DFT code", "energy_above_hull_meV_per_atom": 32, "magnetic_order": "ferromagnetic", "kind_of_order_is_decided_in_this_method": false}, "notes_on_the_results": {"notes": ["The remaining notes are on the crystal's structure and ground state.", "The magnetic order is undecided, since the lowest states are too close to rank with confidence."]}, "run_times": {"this_property": ["Our DFT code, r²SCAN single point with Bader charges (5 atoms, 1,600 k-points, spin-polarised): 98 s on 4 vCPUs (AMD EPYC)."]}}